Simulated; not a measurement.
{"formula": "C4H3Cl2NS", "space_group": "P2_1/c", "property": "relaxed structure and formation energy", "method": {"name": "r²SCAN+rVV10", "program": "dft", "known_error": "On molecular and organic crystals with hydrogen in our tests, none with a Hubbard U, it put 14 formation energies 0.1 eV per atom below their measured enthalpies, and made volumes 5% too small, on average. Its competing phases and elements may have used any of our builds. Put on one zero, their energies agreed within 0.13 meV per atom in nine of ten, but about one magnetic run in fifty ended in another state."}, "notes": ["The hull is built from a list of measured and predicted phases of these elements, in the same method. Most of those were relaxed by a learned potential and then loosely by DFT, which in a few left the potential's cell as it was.", "The formation energy leaves out zero-point energy, which matters with so much hydrogen.", "The cohesive energy is relative to free atoms, and not to free molecules.", "An organic compound can lie far above the hull and still keep, since its bonds change only over high barriers.", "The groups are judged by their atoms' distances, and leave out bonds to metals.", "A label such as C1 counts that element's sites, in the structure's order.", "The formation energy is relative to graphite, H₂ molecules, N₂ molecules, orthorhombic S₈ and Cl₂ molecules.", "Our list of phases has no other structure of this formula, so none was compared.", "In a crystal of molecules, the gap in r²SCAN+rVV10 was typically 35 to 45% narrower than by G₀W₀ in our tests."], "values": {"formation_energy_eV_per_atom": -0.056, "energy_above_hull_meV_per_atom": 292, "cohesive_energy_eV_per_atom": 4.45, "band_gap_eV": 3.31, "gap_is_direct": true, "least_direct_gap_eV": 3.31, "density_g_per_cm3": 1.81, "volume_Å3_per_atom": 14.02, "magnetic_order": "none", "covalent_groups_of_non_metals_per_formula_unit": {"C4H3Cl2NS": 1}, "dimensions_of_bonding": 0, "is_polar": false, "nearest_neighbours_Å": {"C–H": 1.08, "C–N": 1.3, "C–C": 1.37, "C–Cl": 1.71, "C–S": 1.72}, "neighbours": {"C1": "2 H at 1.09 Å (110° apart), 1 C at 1.47 Å and 1 Cl at 1.83 Å (C–C–Cl 112°)", "C2": "2 C at 1.37 and 1.47 Å (128° apart) and 1 S at 1.73 Å", "C3": "1 H at 1.08 Å, 1 N at 1.37 Å and 1 C at 1.37 Å (N–C–C 117°)", "C4": "1 N at 1.30 Å, 1 Cl at 1.71 Å and 1 S at 1.72 Å", "H1, H2 and H3": "1 C at 1.08 to 1.09 Å", "N": "2 C at 1.30 and 1.37 Å (110° apart)", "S": "2 C at 1.72 and 1.73 Å (89° apart)", "Cl1 and Cl2": "1 C at 1.71 to 1.83 Å"}, "lowest_mixture_of_other_formulas": [{"formula": "NH4Cl", "space_group": "P-43m", "share_of_atoms": 0.409, "formation_energy_eV_per_atom": -0.706, "structure_is_from": "the Materials Project"}, {"formula": "C", "share_of_atoms": 0.356}, {"formula": "S2Cl2", "space_group": "Fdd2", "share_of_atoms": 0.182, "formation_energy_eV_per_atom": -0.269, "structure_is_from": "the Materials Project"}, {"formula": "C2Cl6", "space_group": "Pnma", "share_of_atoms": 0.03, "formation_energy_eV_per_atom": -0.301, "structure_is_from": "the Materials Project"}, {"formula": "N2", "space_group": "P4_2/mnm", "share_of_atoms": 0.023, "formation_energy_eV_per_atom": -0.047, "structure_is_from": "the Materials Project"}], "energy_above_that_mixture_meV_per_atom": 292}, "measured": ["Measured at an unlisted temperature: a = 4.243 Å, b = 17.151 Å, c = 9.164 Å and β = 96.82° (Zhao et al., Acta Crystallographica E, 2011; COD 2230511). The relaxed volume is 6.9% smaller. In the measured cell, the relaxed fractional coordinates put every atom but H within 0.23 Å of its measured place, and every H within 0.37 Å. A measured place of H is often rough, above all where it was found with X-rays, which hardly see H and put it too near the atom that it is bonded to.", "Measured: volume 15.05 Å³/atom (293 K, diffraction)."], "structure": {"cell": {"a": 4.104, "b": 16.857, "c": 8.937, "beta": 94}, "sites": [["C", "4e", -0.0212, 0.1336, 0.0192], ["C", "4e", 0.1897, 0.1481, 0.1565], ["C", "4e", 0.2965, 0.2194, 0.2143], ["C", "4e", 0.4856, 0.644, 0.1079], ["H", "4e", 0.106, 0.689, 0.5328], ["H", "4e", 0.229, 0.596, 0.4619], ["H", "4e", 0.2416, 0.2239, 0.6621], ["N", "4e", 0.5209, 0.717, 0.1517], ["S", "4e", 0.3276, 0.073, 0.2769], ["Cl", "4e", 0.1906, 0.0797, 0.8769], ["Cl", "4e", 0.2715, 0.6171, 0.9448]], "relaxed_in": "r²SCAN+rVV10", "before_relaxation": {"source": "a measured one from the Crystallography Open Database", "space_group": "P2_1/c", "cell": {"a": 4.243, "b": 17.151, "c": 9.164, "beta": 96.82}, "sites": [["C", "4e", 0.0159, 0.1382, 0.0089], ["C", "4e", 0.2262, 0.1502, 0.1483], ["C", "4e", 0.345, 0.2162, 0.2087], ["C", "4e", 0.4619, 0.64, 0.117], ["H", "4e", 0.0443, 0.6886, 0.534], ["H", "4e", 0.1761, 0.6119, 0.4703], ["H", "4e", 0.3078, 0.2361, 0.6615], ["N", "4e", 0.4765, 0.7111, 0.1573], ["S", "4e", 0.3422, 0.0749, 0.2652], ["Cl", "4e", 0.2025, 0.0824, 0.881], ["Cl", "4e", 0.2576, 0.6099, 0.9553]]}}, "notes_on_the_results": {"notes": ["DFT reaches this structure both by itself and after a learned potential has taken the relaxation's first steps. No distortion of lower symmetry was looked for, except any that an order of spins or orbitals brings, so the crystal may be unstable against one.", "Its volume ends 7% smaller than in the measured structure from which it began. The calculation leaves out thermal and zero-point expansion.", "The strongest bonds, judged by their lengths, form separate C₄H₃NSCl₂ groups, and the shortest contact between those is H–N at 2.51 Å. Between atoms other than H it is Cl–Cl at 3.39 Å.", "The relaxed crystal is itself among the listed phases, and the Materials Project or the COD lists a sample in its space group.", "No moments survive from a start with parallel spins.", "The band gap is direct, at the zone-boundary point k = (0.5, 0, 0). Here k is in the reciprocal axes of the conventional cell."]}, "run_times": {"relaxation_and_ground_state": ["The learned potential PET-MAD, first guess at the structure, which DFT may not use (44 atoms): 22 s on 4 vCPUs (AMD EPYC).", "r²SCAN+rVV10 single point, 2 runs (44 atoms, 16 k-points, spin-polarised): 14 to 17 s each on 16 vCPUs (AMD EPYC).", "r²SCAN+rVV10 relaxation, 4 runs (44 atoms): from 10 s (16 k-points, 2 steps) to 39 s (16 k-points, 15 steps) on 16 vCPUs (AMD EPYC), summing to 89 s.", "r²SCAN+rVV10 single point with band energies, 2 runs (44 atoms, 16 k-points): 6 s (bands at 5 k-points) and 17 s (bands at 55 k-points) on 16 vCPUs (AMD EPYC).", "Together these used 40 vCPU-minutes."]}}